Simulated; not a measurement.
{"material": "amorphous Zr₀.₈Er₀.₂O₁.₉ on monolayer MoS₂", "family": "amorphous insulators on monolayer channels", "design": {"channel": "MoS2", "host": "Zr", "guest": "Er", "share": 0.2, "nitrogen": 0}, "what": "one periodic stack of amorphous Zr₀.₈Er₀.₂O₁.₉ and monolayer MoS₂, with two interfaces", "formula": "Er8Mo12Zr32H8O80S24", "method": "A stack is periodic, with one perfect trigonal prismatic sheet of 12 formula units between the two faces of a film of the insulator. The film was melted and quenched alone by the learned potential PET-MAD, with every mass set to 25 u, and four hydrogens on each face, which extra anions balance (two H₂O in an oxide). Restraints kept it within 21 Å, the anions apart, and each hydrogen on an anion near its face. That potential, with D3's dispersion, laid the sheet on the film and set the stack's height. Then r²SCAN+rVV10 relaxed its atoms for up to about eight steps at Γ, and r²SCAN at one other k-point lined up the sheet and the film's middle by the potentials at their atoms. The insulator's edges are medians over 6 cells of the glass alone, which PET-MAD quenched and r²SCAN relaxed. They are from PBE0 with 1/ε∞ of exact exchange, in one snapshot of PET-MAD's zero-point and 300 K vibrations. The sheet is cut from the 2H crystal, as r²SCAN+rVV10 relaxes that. Its edges are the free sheet's in HSE06, each moved as spin–orbit coupling moves r²SCAN's. The code is our DFT code, but for the crystal, the spin–orbit shifts and the glass's ε∞, which are VASP's.", "check_against_measurements": {"summary": "This method failed its check, against 20 barriers for holes by photoemission on MoS₂ and WS₂ of one or more layers. A change of insulator was 1.31 eV off (root mean square), where 0.5 was allowed and predicting no change gives 1.28. The values were 1.0 eV off, and the worst, one each of TiO₂ and ZnO, 2.5 eV. Three changes of channel on silica were 0.95 eV off, against 0.57. Six conduction edges by internal photoemission were from 0.4 eV too low to 1.4 eV too high. These figures are from before hydrogen was tethered to the anions in the melt. The channel's gap, which the barrier for electrons subtracts, is unchecked, as are the density, the permittivity and the bonds.", "properties": {}}, "known_limit": "Where our DFT code holds a lanthanide's 4f shell in the core, it uses pslibrary's PAW files with an added f projector. That projector was set by agreement with VASP, so a repeat in VASP isn't wholly independent.", "caveats": ["The barriers rest on the dipoles of the film's faces, which the potential and the assumed amount of hydrogen set, and the standard errors leave that out. The potential feels no long-range field, and nothing keeps a film unpolarised. So a stack's barriers are for the film's middle, between faces whose own can differ by 2 eV. An insulator that is grown on a sheet may meet it quite differently, and its screening of the sheet's gap isn't included.", "A stack has a gap if r²SCAN gives it over 0.3 eV at its one k-point. The others are averaged in, and the mean is unsound if they are the majority.", "The learned potential treated Er as Y. DFT has Er with its 4f shell in the core, so the edges leave out any 4f levels.", "By our own rule, a cell is partly crystallised if its cations' strongest Bragg peak is over half a perfect crystal's. Glassy ones have 0.15 to 0.4 of it, and some lie between.", "The hybrid's gaps of these glasses can miss those of real films by about 2 eV either way. Silica's is 9.9 eV against a measured 8.9 (Afanas'ev and Stesmans, 2000).", "The quick quench leaves defects in some films, such as molecules of water, or silicon with under four anions."], "against_photoemission": "This very pair wasn't compared. In the check's ZrO₂ on monolayer MoS₂, the barrier for holes is 1.51 eV below one group's measured value. In the check's ZrO₂ on multilayer MoS₂, the barrier for holes is 0.23 eV above one group's measured value. Those two groups' measurements conflict by about 1.7 eV, once the calculated change with thickness is allowed for. This design may miss by another amount.", "this_stack": {"electron_barrier_ev": 2.441, "hole_barrier_ev": 1.065, "r2scan_gap_at_one_k_point_ev": 2.098}, "mean_of_all_stacks": {"electron_barrier_ev": 2.247, "hole_barrier_ev": 1.257, "percent_with_a_gap": 100.0}, "partly_crystallised": false, "strongest_bragg_peak_of_the_cations": 0.39, "closest_pair_across_without_hydrogen": {"atoms": "S–O", "angstrom": 2.94}, "hydrogens_on_no_anion": 0, "oxygens_with_two_or_more_hydrogens": 0, "quench_ps": 13.8, "structure_from_learned_potential": {"lattice_angstrom": [[11.0, 0.0, 0.0], [-5.5, 9.526, 0.0], [0.0, 0.0, 26.027]], "sites_fractional": [["Mo", 0.1806, 0.6658, 0.0661], ["S", 0.8486, 0.3311, 0.005], ["S", 0.8481, 0.3327, 0.1249], ["Mo", 0.3479, 0.9994, 0.0663], ["S", 0.0161, 0.6681, 0.0062], ["S", 0.0136, 0.6648, 0.1257], ["Mo", 0.1815, 0.1659, 0.0657], ["S", 0.8493, 0.8325, 0.0064], ["S", 0.8468, 0.8317, 0.1256], ["Mo", 0.348, 0.4999, 0.0651], ["S", 0.0146, 0.1656, 0.0059], ["S", 0.0151, 0.1671, 0.1249], ["Mo", 0.5149, 0.8326, 0.0659], ["S", 0.1809, 0.4999, 0.0059], ["S", 0.1822, 0.4995, 0.1255], ["Mo", 0.5149, 0.3318, 0.0644], ["S", 0.1814, 0.9986, 0.0065], ["S", 0.1816, 0.0002, 0.1259], ["Mo", 0.6817, 0.6666, 0.0648], ["S", 0.3472, 0.3326, 0.0054], ["S", 0.3509, 0.335, 0.1244], ["Mo", 0.8479, 0.999, 0.0656], ["S", 0.5142, 0.6666, 0.0055], ["S", 0.5139, 0.6645, 0.125], ["Mo", 0.6821, 0.1662, 0.0653], ["S", 0.3478, 0.8331, 0.0066], ["S", 0.3482, 0.8322, 0.1261], ["Mo", 0.8512, 0.4987, 0.0643], ["S", 0.5138, 0.1636, 0.0056], ["S", 0.5157, 0.1676, 0.1251], ["Mo", 0.0148, 0.8323, 0.0664], ["S", 0.6826, 0.4997, 0.0047], ["S", 0.6853, 0.4994, 0.1216], ["Mo", 0.014, 0.3327, 0.0654], ["S", 0.6815, 0.9988, 0.0058], ["S", 0.6817, 0.0006, 0.1253], ["Er", 0.9447, 0.7641, 0.5965], ["Zr", 0.8199, 0.0699, 0.392], ["Zr", 0.0701, 0.1565, 0.2827], ["O", 0.0943, 0.7637, 0.7373], ["O", 0.9676, 0.2276, 0.5844], ["O", 0.0057, 0.6743, 0.3458], ["O", 0.3152, 0.8008, 0.8153], ["O", 0.0802, 0.6488, 0.8905], ["O", 0.9727, 0.2464, 0.7858], ["Zr", 0.2703, 0.4692, 0.338], ["O", 0.6688, 0.936, 0.7987], ["O", 0.4471, 0.9105, 0.6866], ["O", 0.417, 0.2783, 0.5479], ["O", 0.0386, 0.5295, 0.7836], ["O", 0.7378, 0.4064, 0.3521], ["Zr", 0.1915, 0.5634, 0.4482], ["Zr", 0.4017, 0.3661, 0.2559], ["O", 0.1922, 0.1023, 0.4955], ["O", 0.9212, 0.0124, 0.3396], ["O", 0.0877, 0.6698, 0.4855], ["O", 0.3034, 0.525, 0.8247], ["O", 0.3387, 0.5212, 0.4113], ["O", 0.7009, 0.5174, 0.4426], ["O", 0.3131, 0.4963, 0.2563], ["O", 0.3645, 0.8044, 0.6005], ["Zr", 0.993, 0.2841, 0.507], ["Zr", 0.6594, 0.5404, 0.3603], ["Zr", 0.1062, 0.7156, 0.82], ["O", 0.6993, 0.1935, 0.7324], ["O", 0.403, 0.9951, 0.343], ["O", 0.1386, 0.5476, 0.3635], ["O", 0.775, 0.2482, 0.5179], ["O", 0.5751, 0.713, 0.8558], ["Er", 0.5952, 0.176, 0.3765], ["Zr", 0.1421, 0.4198, 0.7733], ["O", 0.1594, 0.8775, 0.5573], ["O", 0.6575, 0.9288, 0.3489], ["O", 0.1198, 0.9927, 0.302], ["Zr", 0.9711, 0.8433, 0.3517], ["O", 0.9382, 0.392, 0.6571], ["Zr", 0.1171, 0.355, 0.6483], ["Zr", 0.9664, 0.8449, 0.7423], ["O", 0.2184, 0.3379, 0.717], ["O", 0.5764, 0.5721, 0.5343], ["Zr", 0.6508, 0.6927, 0.6958], ["Zr", 0.8049, 0.0929, 0.7437], ["O", 0.1669, 0.9207, 0.3913], ["O", 0.0612, 0.6706, 0.6307], ["O", 0.9031, 0.8398, 0.4245], ["O", 0.4289, 0.2285, 0.4064], ["O", 0.307, 0.6527, 0.512], ["O", 0.8067, 0.5088, 0.7231], ["O", 0.4813, 0.4791, 0.3245], ["Zr", 0.2279, 0.7746, 0.3456], ["Zr", 0.7195, 0.7034, 0.4709], ["O", 0.8851, 0.0377, 0.2382], ["O", 0.9492, 0.167, 0.683], ["O", 0.1911, 0.3727, 0.4879], ["O", 0.8839, 0.7251, 0.5145], ["O", 0.2322, 0.7645, 0.2673], ["O", 0.3018, 0.7647, 0.4166], ["Zr", 0.2798, 0.1951, 0.6943], ["Zr", 0.6408, 0.3264, 0.7081], ["Zr", 0.7738, 0.8352, 0.8346], ["O", 0.5833, 0.4809, 0.2244], ["Er", 0.0919, 0.874, 0.4739], ["O", 0.0598, 0.3246, 0.3124], ["Zr", 0.5751, 0.4302, 0.5888], ["O", 0.3349, 0.0846, 0.6343], ["Er", 0.4953, 0.7158, 0.5563], ["O", 0.0023, 0.4641, 0.5502], ["Zr", 0.938, 0.4352, 0.3339], ["O", 0.8762, 0.9374, 0.8967], ["O", 0.8154, 0.225, 0.3586], ["O", 0.745, 0.7281, 0.7652], ["O", 0.0054, 0.989, 0.5968], ["Er", 0.7172, 0.8594, 0.2827], ["O", 0.9226, 0.9957, 0.7818], ["O", 0.772, 0.4815, 0.5708], ["Zr", 0.4712, 0.7632, 0.8052], ["O", 0.4714, 0.6835, 0.7355], ["O", 0.7034, 0.1056, 0.6174], ["O", 0.6276, 0.6781, 0.4004], ["Zr", 0.482, 0.0202, 0.622], ["O", 0.9733, 0.7983, 0.8194], ["Zr", 0.1737, 0.6704, 0.5637], ["O", 0.5017, 0.0093, 0.542], ["Zr", 0.8129, 0.3146, 0.5966], ["O", 0.2491, 0.2624, 0.3321], ["O", 0.9363, 0.4646, 0.2601], ["O", 0.3856, 0.6972, 0.3244], ["O", 0.6068, 0.8124, 0.4793], ["Er", 0.3538, 0.3159, 0.472], ["Er", 0.504, 0.7847, 0.4032], ["Zr", 0.2949, 0.1012, 0.3495], ["O", 0.454, 0.2164, 0.2898], ["O", 0.2152, 0.2179, 0.229], ["Zr", 0.2164, 0.0928, 0.5739], ["O", 0.2232, 0.2511, 0.6236], ["O", 0.1784, 0.5407, 0.7053], ["O", 0.1285, 0.0293, 0.7221], ["O", 0.5528, 0.8243, 0.2322], ["Zr", 0.3594, 0.6985, 0.2463], ["O", 0.7833, 0.7113, 0.3148], ["O", 0.7379, 0.919, 0.6899], ["O", 0.6143, 0.2732, 0.6305], ["O", 0.9809, 0.408, 0.4465], ["Zr", 0.3644, 0.7063, 0.6708], ["Zr", 0.6672, 0.0289, 0.5091], ["Er", 0.8656, 0.4998, 0.4903], ["O", 0.8819, 0.1001, 0.4678], ["O", 0.8566, 0.7628, 0.6717], ["O", 0.7146, 0.9138, 0.564], ["Zr", 0.0024, 0.5731, 0.7025], ["O", 0.4526, 0.2632, 0.7353], ["O", 0.238, 0.5424, 0.6105], ["O", 0.5217, 0.6921, 0.6377], ["Zr", 0.8446, 0.0235, 0.6244], ["O", 0.5852, 0.4928, 0.6616], ["O", 0.6277, 0.0408, 0.4311], ["H", 0.9514, 0.5523, 0.2464], ["H", 0.4631, 0.1518, 0.2673], ["H", 0.879, 0.0533, 0.202], ["H", 0.653, 0.4994, 0.1985], ["H", 0.0998, 0.6101, 0.92], ["H", 0.3584, 0.5048, 0.8483], ["H", 0.0035, 0.0796, 0.7942], ["H", 0.9655, 0.9618, 0.9111]]}, "structure_after_r2scan": {"lattice_angstrom": [[11.0, 0.0, 0.0], [-5.5, 9.526, 0.0], [0.0, 0.0, 26.027]], "sites_fractional": [["Mo", 0.2206, 0.6326, 0.0676], ["S", 0.8878, 0.299, 0.0065], ["S", 0.888, 0.299, 0.1269], ["Mo", 0.3871, 0.966, 0.0679], ["S", 0.0557, 0.6336, 0.0078], ["S", 0.0535, 0.6321, 0.1276], ["Mo", 0.2208, 0.1325, 0.0669], ["S", 0.8884, 0.7988, 0.0069], ["S", 0.8866, 0.7997, 0.1272], ["Mo", 0.3883, 0.4666, 0.067], ["S", 0.0545, 0.1325, 0.0065], ["S", 0.0536, 0.1321, 0.1262], ["Mo", 0.554, 0.7991, 0.0674], ["S", 0.2213, 0.467, 0.0071], ["S", 0.2206, 0.4651, 0.1272], ["Mo", 0.5546, 0.2994, 0.0667], ["S", 0.221, 0.9652, 0.0074], ["S", 0.2203, 0.9668, 0.1278], ["Mo", 0.7211, 0.633, 0.0668], ["S", 0.3878, 0.2997, 0.0068], ["S", 0.388, 0.2989, 0.1263], ["Mo", 0.8872, 0.9657, 0.0662], ["S", 0.5544, 0.6334, 0.0069], ["S", 0.5547, 0.6331, 0.127], ["Mo", 0.7209, 0.133, 0.0668], ["S", 0.387, 0.7995, 0.0078], ["S", 0.3868, 0.7978, 0.1281], ["Mo", 0.8889, 0.4658, 0.0667], ["S", 0.5529, 0.1314, 0.0072], ["S", 0.5551, 0.1338, 0.1273], ["Mo", 0.0542, 0.7995, 0.0676], ["S", 0.7218, 0.4663, 0.0066], ["S", 0.7235, 0.4663, 0.1257], ["Mo", 0.054, 0.299, 0.0666], ["S", 0.7195, 0.9654, 0.0067], ["S", 0.7216, 0.9669, 0.1265], ["Er", 0.9388, 0.7877, 0.5955], ["Zr", 0.8204, 0.0875, 0.3899], ["Zr", 0.071, 0.161, 0.2829], ["O", 0.0736, 0.7747, 0.7354], ["O", 0.9489, 0.2377, 0.5841], ["O", 0.005, 0.6819, 0.3459], ["O", 0.2937, 0.8053, 0.8154], ["O", 0.0392, 0.6502, 0.8878], ["O", 0.9558, 0.2571, 0.786], ["Zr", 0.2672, 0.4731, 0.3389], ["O", 0.6503, 0.9464, 0.7982], ["O", 0.4263, 0.9229, 0.6846], ["O", 0.3984, 0.2946, 0.5442], ["O", 0.019, 0.5396, 0.7813], ["O", 0.7373, 0.4232, 0.3582], ["Zr", 0.1865, 0.5696, 0.4482], ["Zr", 0.4026, 0.3702, 0.2582], ["O", 0.1768, 0.1118, 0.4913], ["O", 0.9203, 0.0205, 0.3408], ["O", 0.0784, 0.682, 0.4843], ["O", 0.2856, 0.5345, 0.8233], ["O", 0.3195, 0.5005, 0.4131], ["O", 0.6895, 0.5308, 0.4459], ["O", 0.3152, 0.5025, 0.2557], ["O", 0.3495, 0.8169, 0.5983], ["Zr", 0.9793, 0.2954, 0.5071], ["Zr", 0.6532, 0.5526, 0.3651], ["Zr", 0.0844, 0.7248, 0.8175], ["O", 0.685, 0.2085, 0.7315], ["O", 0.4018, 0.9996, 0.3459], ["O", 0.1363, 0.5534, 0.363], ["O", 0.7623, 0.2602, 0.5153], ["O", 0.5575, 0.72, 0.8538], ["Er", 0.5932, 0.1921, 0.3767], ["Zr", 0.1244, 0.4303, 0.7723], ["O", 0.1465, 0.895, 0.5562], ["O", 0.6585, 0.9447, 0.3475], ["O", 0.1193, 0.9985, 0.3031], ["Zr", 0.9695, 0.8502, 0.3529], ["O", 0.9189, 0.405, 0.6551], ["Zr", 0.0993, 0.3669, 0.6472], ["Zr", 0.9479, 0.8586, 0.7395], ["O", 0.1987, 0.3476, 0.7156], ["O", 0.5693, 0.5954, 0.5365], ["Zr", 0.6321, 0.7032, 0.6936], ["Zr", 0.7871, 0.1049, 0.7434], ["O", 0.1627, 0.9264, 0.3933], ["O", 0.0439, 0.685, 0.6286], ["O", 0.8946, 0.8419, 0.4248], ["O", 0.4249, 0.2377, 0.4072], ["O", 0.2947, 0.6609, 0.5125], ["O", 0.7902, 0.5253, 0.7204], ["O", 0.4807, 0.4897, 0.325], ["Zr", 0.2252, 0.7794, 0.3457], ["Zr", 0.708, 0.716, 0.4732], ["O", 0.8852, 0.0375, 0.2393], ["O", 0.9306, 0.1805, 0.6823], ["O", 0.1786, 0.3815, 0.4924], ["O", 0.875, 0.7371, 0.516], ["O", 0.2337, 0.7673, 0.2675], ["O", 0.2985, 0.7672, 0.4163], ["Zr", 0.264, 0.2083, 0.6917], ["Zr", 0.6258, 0.34, 0.7063], ["Zr", 0.7565, 0.8428, 0.8333], ["O", 0.5801, 0.4664, 0.221], ["Er", 0.0798, 0.8828, 0.4742], ["O", 0.0594, 0.3263, 0.3148], ["Zr", 0.5584, 0.4421, 0.5863], ["O", 0.3194, 0.1002, 0.631], ["Er", 0.4841, 0.7339, 0.5557], ["O", 0.9865, 0.4756, 0.5492], ["Zr", 0.9328, 0.4468, 0.3354], ["O", 0.8551, 0.9362, 0.8974], ["O", 0.8068, 0.2365, 0.3552], ["O", 0.7275, 0.7413, 0.7628], ["O", 0.9928, 0.0057, 0.5953], ["Er", 0.7211, 0.8687, 0.2856], ["O", 0.9058, 0.0068, 0.7811], ["O", 0.7496, 0.4822, 0.5656], ["Zr", 0.4535, 0.7726, 0.8039], ["O", 0.4523, 0.6943, 0.7337], ["O", 0.6864, 0.1162, 0.6169], ["O", 0.6137, 0.6905, 0.4025], ["Zr", 0.4658, 0.0333, 0.6201], ["O", 0.9541, 0.8098, 0.817], ["Zr", 0.1587, 0.6813, 0.5621], ["O", 0.4902, 0.0213, 0.5397], ["Zr", 0.7941, 0.3241, 0.5945], ["O", 0.2527, 0.2681, 0.3299], ["O", 0.924, 0.4715, 0.2613], ["O", 0.3868, 0.7026, 0.3266], ["O", 0.5924, 0.8259, 0.4793], ["Er", 0.335, 0.324, 0.4683], ["Er", 0.5068, 0.8116, 0.4024], ["Zr", 0.2937, 0.105, 0.3517], ["O", 0.4605, 0.2232, 0.2936], ["O", 0.2181, 0.2254, 0.2292], ["Zr", 0.2024, 0.1106, 0.5707], ["O", 0.2079, 0.2667, 0.6218], ["O", 0.1604, 0.5515, 0.7041], ["O", 0.1104, 0.0412, 0.7182], ["O", 0.5611, 0.8257, 0.2333], ["Zr", 0.367, 0.7057, 0.2487], ["O", 0.7789, 0.7196, 0.3179], ["O", 0.7199, 0.9321, 0.6901], ["O", 0.596, 0.2833, 0.6292], ["O", 0.9729, 0.4204, 0.4457], ["Zr", 0.3463, 0.7187, 0.6691], ["Zr", 0.6559, 0.0407, 0.5071], ["Er", 0.857, 0.5121, 0.4893], ["O", 0.8735, 0.1133, 0.4666], ["O", 0.8386, 0.782, 0.6677], ["O", 0.7011, 0.9264, 0.5632], ["Zr", 0.9851, 0.5843, 0.7001], ["O", 0.4367, 0.2737, 0.7326], ["O", 0.2191, 0.555, 0.61], ["O", 0.5061, 0.708, 0.6363], ["Zr", 0.8282, 0.0341, 0.6246], ["O", 0.5678, 0.5041, 0.6593], ["O", 0.6225, 0.0523, 0.4283], ["H", 0.9722, 0.5638, 0.2458], ["H", 0.4711, 0.1608, 0.2703], ["H", 0.8665, 0.0426, 0.2033], ["H", 0.6723, 0.477, 0.2162], ["H", 0.0467, 0.588, 0.9115], ["H", 0.3367, 0.5125, 0.8481], ["H", 0.9858, 0.0908, 0.7942], ["H", 0.9485, 0.9695, 0.9102]]}, "definitions": "The barrier for holes is the channel's valence edge less the insulator's, and that for electrons is the insulator's conduction edge less the channel's. By our own rule, the glass's valence edge passes over one filled level for every 20 anions, which in oxides usually puts it 0.2 to 0.7 eV under the highest, and with nitrogen can put it further. Its conduction edge passes over up to as many empty levels that are spread over fewer than ten atoms.", "run_times": ["r²SCAN and HSE06 on the channel in our DFT code, 2 runs (3 to 12 atoms): 8 to 30 s each on 16 vCPUs (AMD EPYC, Intel Xeon).", "melt, quench and vibrations of the glass with PET-MAD, 6 runs (87 atoms): 1,726 to 1,826 s each on 4 vCPUs (AMD EPYC).", "r²SCAN relaxation of the glass in our DFT code, 6 runs (87 atoms): 86 to 186 s each on 16 vCPUs (AMD EPYC).", "levels of the glass in our DFT code, once with HSE06 and twice with dielectric-dependent PBE0, 6 runs (87 atoms): 162 to 444 s each on 16 vCPUs (AMD EPYC, Intel Xeon).", "melt and quench of the film with PET-MAD, 16 runs (128 atoms): 2,053 to 2,733 s each on 4 vCPUs (AMD EPYC).", "relaxation of the sheet on the film with PET-MAD and D3, 16 runs (164 atoms): 289 to 742 s each on 4 vCPUs (AMD EPYC, Intel Xeon).", "r²SCAN+rVV10 relaxation of the stack in our DFT code, 16 runs (164 atoms): 76 to 183 s each on 16 vCPUs (AMD EPYC, Intel Xeon)."]}